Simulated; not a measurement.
{"material": "amorphous SiO₂/largely crystalline HfO₂ with an oxide layer of 50% Sm and 50% Sr", "family": "dipole layers between amorphous silica and largely crystalline hafnia", "design": {"dopant": "Sm", "codopant": "Sr", "share": 50}, "added_cations_1e14_per_cm2": {"Sm": 3.63, "Sr": 3.63}, "method": "Learned potentials made this structure. NEP89 quenched the two films, and PET-MAD relaxed them, and then, with every mass set to 25 u, melted the middle of the stack at 5000 K, held it at 3200 K for 4.5 ps, cooled it to 1400 K in 9 ps and then to 100 K, and relaxed it. r²SCAN in our DFT code at 500 eV (PAW, Γ point, dipole correction) then relaxed it for up to 12 steps, towards 0.12 eV/Å. Atoms tagged 0 stayed where the potentials put them, and those tagged 2 moved as one body. The undoped stacks' and crystalline oxides' values were calculated beforehand in our DFT code, with the same PAW files. A threshold shift is the vacuum step of a blank, which is the same stack with a layer of HfO₂, less this stack's. The learned potential is poor for open 4f shells, so it melted Y in place of Sm, and only the DFT relaxation tells the two apart. There Sm is trivalent, with its 4f electrons held in the core, so their levels are left out of the gap.", "check_against_measurements": "This method missed its check: for six elements, differences between mean shifts were 0.32 V off, where 0.25 was allowed and predicting no change gives 0.44. That supports a large change's direction, and not its size. The other quantities are unchecked. No measured shift was compared for Sm. Measured with Sr alone, in other stacks: the most negative of five caps of unknown dose (Kirsch et al., Applied Physics Letters, 2008), whose shifts were 0.25 to 0.6 V in size (Sivasubramani et al., VLSI Symposium 2007).", "limits": "There is no silicon channel, gate metal or fixed charge, and the layer was put at the interface by hand. The potentials have no explicit long-range electrostatics. PET-MAD's energies favour large dipoles more than r²SCAN's do, so it probably exaggerates differences between layers. The slab's free faces can set its gap. The melt's height is fixed by an assumed volume for each oxide, which the added thickness mostly repeats.", "note": "This is one small glass. Its step scatters from glass to glass by 0.6 to 1.2 V, depending on the layer, so only the mean of many is a prediction. A state's shares are as our DFT code divides it among the atoms, and another division would give other shares.", "caution": "Some of these results are doubtful; see the notes after them.", "zero_of_the_shifts": "The blank only adds HfO₂ to HfO₂, which should shift nothing, yet its vacuum step lies 0.26 ± 0.05 V from that of the stack with no layer, for an unknown cause. So the zero of these shifts is unsure by about that much, and those from the blank were mostly more negative than the measured ones.", "threshold_shift_of_all_cells_V": {"mean": -0.923, "standard_error": 0.067, "cells": 128, "mean_from_the_stack_with_no_layer": -0.659}, "r2SCAN": {"vacuum_step_hafnia_less_silica_eV": -1.21, "slab_gap_eV": 3.188, "highest_filled_state_shares": {"O": 0.95, "Si": 0.04, "Hf": 0.0, "Sr": 0.01, "Sm": 0.0}, "lowest_empty_state_shares": {"O": 0.41, "Si": 0.0, "Hf": 0.58, "Sr": 0.0, "Sm": 0.0}, "threshold_shift_V": -0.374, "largest_force_left_eV_per_angstrom": 0.185, "dopants": {"Sm": {"effective_coordination_number": 4.96, "oxygen_bond_angstrom": 2.3, "share_of_its_oxygens_on_Si": 0.61, "share_of_its_oxygens_on_Hf": 0.44}, "Sr": {"effective_coordination_number": 5.09, "oxygen_bond_angstrom": 2.517, "share_of_its_oxygens_on_Si": 0.7, "share_of_its_oxygens_on_Hf": 0.3}}, "Si_O_Si_bridges": 40, "oxygens_on_one_Si": 16, "O_O_bonds": 0}, "structure_from_the_learned_potentials": {"cell_angstrom": [10.5, 10.5, 29.0], "elements": "O O Si O O O O Si O O O Si O O O Si O Si Si O O O O O O O Si O Si Si O O O Si O O Si O Si O Si O O O O Si O O Si O Si O O O O Si O O Si O O Si Si O O Si Si O Si Si O O O Hf O Hf O Hf Hf Hf Hf Hf O O O O O Hf O O O O O O O Hf O Hf O Hf O Hf O O Hf O Hf O Hf O O O Hf O O O O Hf O O O O O Hf O Hf Hf O O O Hf O Hf O O O O Hf O Hf O O O O O O O Sr Sm Sr Sm Sm O O O O O Sr Sr O Sm O", "tags": "011101100111100111110100110110010101000001100110000011000111101100001101111222121222221211121211222122211122121111222122121211211211111122222121111111111111111111", "positions_angstrom": [[8.967, 6.445, 8.139], [9.618, 6.353, 15.366], [0.835, 2.113, 11.18], [5.061, 6.716, 9.772], [9.405, 0.626, 8.025], [6.258, 5.017, 11.325], [9.294, 4.719, 10.211], [9.169, 3.607, 6.27], [5.308, 5.463, 5.311], [4.865, 8.7, 14.366], [6.606, 9.973, 13.008], [6.203, 8.431, 13.56], [1.249, 6.47, 12.512], [7.286, 8.563, 7.903], [1.901, 3.538, 7.552], [8.883, 7.281, 14.227], [8.774, 9.785, 11.513], [1.972, 4.239, 8.967], [10.033, 9.875, 10.5], [2.889, 9.561, 9.733], [4.008, 9.13, 7.392], [3.501, 4.838, 9.196], [6.119, 5.39, 7.744], [0.86, 5.498, 8.812], [4.211, 0.403, 11.487], [2.981, 2.382, 14.245], [3.455, 10.267, 8.387], [5.409, 2.675, 10.604], [2.508, 10.126, 11.28], [6.698, 5.622, 6.192], [3.082, 10.198, 5.23], [0.924, 9.334, 11.139], [2.336, 0.606, 7.563], [7.543, 0.287, 11.904], [7.866, 4.524, 5.845], [1.978, 1.109, 11.701], [9.377, 0.523, 6.398], [7.292, 7.122, 5.836], [1.704, 3.716, 5.949], [3.676, 7.601, 5.096], [1.979, 0.696, 5.968], [2.933, 9.087, 12.455], [7.381, 7.897, 14.54], [3.804, 6.419, 7.276], [4.608, 0.813, 8.91], [5.299, 3.775, 11.817], [6.638, 0.327, 10.465], [8.884, 2.026, 5.946], [8.414, 7.812, 8.813], [9.402, 3.874, 7.855], [4.685, 5.792, 8.467], [0.396, 0.261, 5.821], [10.335, 1.039, 10.374], [1.529, 3.193, 10.092], [2.661, 4.949, 5.386], [9.754, 5.168, 8.76], [0.123, 4.007, 5.588], [0.327, 1.691, 16.017], [6.0, 1.202, 16.683], [3.926, 4.782, 14.927], [7.596, 7.208, 10.132], [7.172, 8.71, 6.269], [3.913, 3.648, 13.822], [7.938, 1.78, 12.122], [8.358, 9.813, 5.9], [4.127, 9.036, 5.775], [3.829, 6.07, 5.693], [2.122, 2.226, 5.393], [6.328, 6.616, 10.914], [5.19, 1.051, 10.401], [5.762, 9.239, 5.603], [9.632, 8.753, 9.336], [7.124, 4.466, 20.284], [9.072, 1.433, 19.875], [0.985, 1.673, 19.667], [3.829, 9.44, 22.369], [0.327, 5.559, 23.849], [2.076, 1.604, 23.472], [2.953, 8.818, 16.825], [7.324, 4.196, 22.379], [5.855, 6.253, 19.892], [2.077, 6.856, 23.477], [9.067, 5.606, 21.897], [7.329, 8.004, 23.904], [9.065, 0.356, 21.886], [0.327, 8.002, 23.9], [3.831, 9.669, 20.274], [0.326, 4.193, 22.374], [7.293, 9.415, 20.279], [6.027, 2.666, 17.467], [9.049, 0.059, 18.56], [5.58, 8.326, 22.088], [5.912, 10.474, 17.784], [2.076, 5.605, 21.894], [1.983, 8.399, 18.646], [2.242, 1.574, 16.106], [7.324, 2.751, 23.902], [7.326, 9.442, 22.369], [9.073, 3.08, 22.085], [9.106, 5.116, 19.593], [9.076, 8.326, 22.085], [0.325, 9.441, 22.371], [7.321, 0.309, 23.843], [0.476, 4.374, 20.268], [5.615, 0.092, 19.717], [0.261, 9.509, 20.302], [9.072, 1.605, 23.471], [5.575, 3.079, 22.088], [2.023, 10.378, 19.621], [5.578, 5.608, 21.896], [9.43, 8.272, 17.451], [5.438, 5.064, 18.403], [0.072, 6.734, 17.142], [4.286, 1.663, 19.535], [3.828, 0.306, 23.842], [2.078, 3.076, 22.082], [0.327, 2.749, 23.895], [9.043, 8.6, 19.392], [5.574, 0.356, 21.884], [3.827, 8.001, 23.9], [6.996, 1.674, 19.971], [2.077, 8.326, 22.085], [7.735, 6.901, 19.515], [5.578, 6.855, 23.482], [4.318, 7.518, 17.096], [2.067, 3.373, 19.339], [5.574, 1.602, 23.472], [10.383, 6.896, 19.509], [3.757, 4.079, 20.238], [0.318, 0.309, 23.842], [5.624, 3.138, 19.341], [9.45, 5.198, 17.658], [2.059, 6.756, 19.885], [8.673, 6.362, 12.935], [4.637, 1.073, 15.808], [7.391, 1.198, 15.876], [7.323, 5.559, 23.859], [9.075, 6.856, 23.481], [3.823, 2.748, 23.902], [3.827, 4.193, 22.376], [2.074, 0.354, 21.889], [1.981, 5.555, 18.321], [3.826, 5.558, 23.851], [3.998, 6.952, 20.041], [5.925, 7.504, 12.202], [9.842, 8.615, 14.148], [2.494, 0.209, 17.691], [2.682, 7.101, 10.82], [4.229, 0.203, 13.833], [8.326, 2.232, 9.608], [1.414, 8.186, 13.845], [3.819, 5.455, 16.938], [3.766, 4.293, 12.227], [2.435, 10.045, 15.134], [9.034, 3.11, 18.945], [0.177, 2.993, 12.3], [5.448, 3.076, 13.315], [9.22, 10.234, 15.989], [8.804, 3.161, 16.439], [2.592, 3.124, 17.438], [10.144, 5.075, 12.193], [1.691, 7.455, 15.995]]}, "structure_after_r2SCAN": {"cell_angstrom": [10.5, 10.5, 29.0], "elements": "O O Si O O O O Si O O O Si O O O Si O Si Si O O O O O O O Si O Si Si O O O Si O O Si O Si O Si O O O O Si O O Si O Si O O O O Si O O Si O O Si Si O O Si Si O Si Si O O O Hf O Hf O Hf Hf Hf Hf Hf O O O O O Hf O O O O O O O Hf O Hf O Hf O Hf O O Hf O Hf O Hf O O O Hf O O O O Hf O O O O O Hf O Hf Hf O O O Hf O Hf O O O O Hf O Hf O O O O O O O Sr Sm Sr Sm Sm O O O O O Sr Sr O Sm O", "tags": "011101100111100111110100110110010101000001100110000011000111101100001101111222121222221211121211222122211122121111222122121211211211111122222121111111111111111111", "positions_angstrom": [[8.967, 6.445, 8.139], [9.816, 6.625, 15.132], [0.891, 2.073, 11.147], [5.156, 6.665, 9.775], [9.405, 0.626, 8.025], [6.352, 4.979, 11.338], [9.268, 4.702, 10.198], [9.169, 3.607, 6.27], [5.308, 5.463, 5.311], [4.822, 8.738, 14.336], [6.636, 9.886, 12.936], [6.148, 8.41, 13.537], [1.329, 6.462, 12.629], [7.286, 8.563, 7.903], [1.901, 3.538, 7.552], [8.815, 7.408, 14.09], [8.782, 9.802, 11.413], [1.979, 4.266, 8.962], [10.057, 9.868, 10.433], [2.857, 9.554, 9.705], [4.008, 9.13, 7.392], [3.519, 4.839, 9.197], [6.119, 5.39, 7.744], [0.86, 5.498, 8.812], [4.278, 0.381, 11.445], [2.75, 2.67, 14.09], [3.455, 10.267, 8.387], [5.466, 2.664, 10.54], [2.457, 10.041, 11.23], [6.698, 5.622, 6.192], [3.082, 10.198, 5.23], [0.883, 9.33, 11.201], [2.336, 0.606, 7.563], [7.543, 0.245, 11.844], [7.866, 4.524, 5.845], [2.04, 1.068, 11.67], [9.377, 0.523, 6.398], [7.292, 7.122, 5.836], [1.704, 3.716, 5.949], [3.676, 7.601, 5.096], [1.979, 0.696, 5.968], [2.954, 9.088, 12.443], [7.276, 7.803, 14.533], [3.804, 6.419, 7.276], [4.608, 0.813, 8.91], [5.344, 3.748, 11.743], [6.676, 0.308, 10.395], [8.884, 2.026, 5.946], [8.414, 7.812, 8.813], [9.402, 3.874, 7.855], [4.685, 5.792, 8.467], [0.396, 0.261, 5.821], [10.413, 1.016, 10.309], [1.566, 3.201, 10.099], [2.661, 4.949, 5.386], [9.754, 5.168, 8.76], [0.123, 4.007, 5.588], [0.132, 1.885, 15.852], [5.784, 1.486, 16.519], [3.957, 5.031, 14.64], [7.647, 7.247, 10.168], [7.172, 8.71, 6.269], [3.838, 3.777, 13.679], [7.869, 1.745, 12.128], [8.358, 9.813, 5.9], [4.127, 9.036, 5.775], [3.829, 6.07, 5.693], [2.122, 2.226, 5.393], [6.415, 6.575, 10.917], [5.232, 1.034, 10.365], [5.762, 9.239, 5.603], [9.661, 8.739, 9.289], [6.84, 4.803, 20.05], [8.788, 1.697, 19.664], [0.717, 1.987, 19.424], [3.538, 9.738, 22.136], [0.037, 5.857, 23.616], [1.786, 1.902, 23.239], [2.884, 9.105, 16.808], [7.034, 4.494, 22.146], [5.559, 6.59, 19.597], [1.787, 7.154, 23.244], [8.777, 5.905, 21.664], [7.039, 8.302, 23.671], [8.774, 0.654, 21.653], [0.036, 8.3, 23.667], [3.552, 9.974, 20.047], [0.036, 4.491, 22.141], [7.023, 9.707, 20.043], [5.935, 2.929, 17.311], [8.743, 0.374, 18.292], [5.289, 8.624, 21.855], [5.639, 10.723, 17.565], [1.785, 5.904, 21.661], [1.722, 8.68, 18.484], [2.055, 1.833, 15.939], [7.034, 3.049, 23.669], [7.036, 9.74, 22.136], [8.783, 3.378, 21.852], [8.818, 5.419, 19.368], [8.786, 8.624, 21.852], [0.035, 9.739, 22.138], [7.031, 0.607, 23.61], [0.174, 4.673, 20.053], [5.343, 0.383, 19.503], [-0.054, 9.838, 20.065], [8.782, 1.904, 23.238], [5.285, 3.378, 21.855], [1.726, 10.693, 19.432], [5.288, 5.906, 21.662], [9.333, 8.553, 17.208], [5.123, 5.319, 18.201], [-0.004, 6.985, 17.056], [4.066, 1.965, 19.289], [3.538, 0.604, 23.609], [1.788, 3.375, 21.85], [0.037, 3.048, 23.662], [8.771, 8.89, 19.111], [5.284, 0.655, 21.651], [3.537, 8.299, 23.666], [6.736, 1.962, 19.797], [1.787, 8.625, 21.852], [7.468, 7.208, 19.205], [5.288, 7.153, 23.249], [4.275, 7.858, 17.244], [1.771, 3.708, 19.097], [5.284, 1.9, 23.239], [10.112, 7.207, 19.323], [3.445, 4.357, 20.019], [0.028, 0.607, 23.609], [5.377, 3.436, 19.147], [9.245, 5.51, 17.436], [1.798, 7.051, 19.765], [8.611, 6.444, 12.827], [4.385, 1.461, 15.702], [7.119, 1.402, 15.631], [7.033, 5.858, 23.626], [8.785, 7.155, 23.248], [3.533, 3.047, 23.668], [3.536, 4.491, 22.143], [1.783, 0.652, 21.656], [1.677, 5.839, 18.182], [3.536, 5.857, 23.618], [3.706, 7.24, 19.947], [5.837, 7.429, 12.191], [9.578, 8.847, 13.94], [2.308, 0.507, 17.546], [3.334, 6.803, 11.542], [4.202, 0.321, 13.744], [8.389, 2.231, 9.614], [1.23, 8.345, 13.81], [3.528, 5.806, 16.66], [3.82, 4.379, 12.053], [2.345, 10.215, 15.056], [8.753, 3.403, 18.763], [0.166, 2.897, 12.264], [5.318, 3.037, 13.238], [8.994, 10.494, 15.719], [8.568, 3.346, 16.348], [2.336, 3.45, 17.197], [10.205, 5.069, 12.212], [1.792, 7.571, 15.977]]}, "notes_on_the_results": {"known_limit": "Where our DFT code holds a lanthanide's 4f shell in the core, it uses pslibrary's PAW files with an added f projector. That projector was set by agreement with VASP, so a repeat in VASP isn't wholly independent. "}, "run_times": ["melt and quench of 2 cells with the learned potential PET-MAD, 64 runs (162 atoms): 2,085 to 5,682 s each on 4 vCPUs (AMD EPYC, Intel Xeon).", "r²SCAN relaxation in our DFT code, 128 runs (162 atoms): 158 to 825 s each on 16 vCPUs (AMD EPYC, Intel Xeon).", "HSE06 single point in our DFT code, 4 runs (162 atoms): 717 to 1,024 s each on 16 vCPUs (Intel Xeon)."]}